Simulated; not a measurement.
{"formula": "NdHo3S6", "space_group": "P2_1/m", "property": "relaxed structure and formation energy", "method": {"name": "r²SCAN", "program": "our DFT code", "known_error": "On compounds of trivalent lanthanides with 4f in the core in our tests, it missed measured volumes by 1.5% and five formation enthalpies by 0.1 eV per atom on average. Its competing phases and elements may have used any of our builds. Put on one zero, their energies agreed within 0.13 meV per atom in nine of ten, but about one magnetic run in fifty ended in another state."}, "notes": ["A learned potential took the relaxation's first steps, and DFT finished it. No distortion of lower symmetry was looked for, except any that an order of spins or orbitals brings, so the crystal may be unstable against one.", "The hull is built from a list of measured and predicted phases of these elements, in the same method. Most of those were relaxed by a learned potential and then loosely by DFT, which in a few left the potential's cell as it was.", "A label such as Ho1 counts that element's sites, in the structure's order.", "The formation energy is relative to double hcp Nd, hcp Ho (taken without spin, though weak 5d moments would lower that metal by about 20 meV per atom in r²SCAN with 4f frozen) and orthorhombic S₈.", "Our list of phases has no other structure of this formula, so none was compared.", "Nd and Ho are calculated as trivalent, with their 4f electrons held in the core, so those moments and levels are left out. Their PAW files are pslibrary's, regenerated with an added f projector that was set by agreement with VASP.", "Holding 4f in the core leaves false steps in formation energy from one lanthanide to the next. The energy above the hull mostly cancels these steps. A frozen 4f shell overstates the lanthanides' contraction. In our r²SCAN tests against measured cells, insulators' volumes were typically 2% too large with Pr or Nd and 1 to 2% too small with Dy to Tm, against 0.5% too large with Y, La or Lu.", "The gap in r²SCAN is typically 20 to 30% too narrow, by our tests."], "structure": {"cell": {"a": 11.026, "b": 3.967, "c": 11.301, "beta": 108.79}, "sites": [["Nd", "2e", 0.0488, 0.25, 0.1946], ["Ho", "2e", 0.1614, 0.25, 0.5866], ["Ho", "2e", 0.4405, 0.25, 0.3326], ["Ho", "2e", 0.6802, 0.25, 0.0021], ["S", "2e", 0.1178, 0.25, 0.9633], ["S", "2e", 0.3949, 0.25, 0.5589], ["S", "2e", 0.4777, 0.25, 0.1118], ["S", "2e", 0.7354, 0.25, 0.7724], ["S", "2e", 0.8036, 0.25, 0.2513], ["S", "2e", 0.918, 0.25, 0.5938]], "relaxed_in": "r²SCAN", "before_relaxation": {"source": "a calculated one from the Materials Project", "space_group": "P2_1/m", "cell": {"a": 11.025, "b": 3.967, "c": 11.295, "beta": 108.79}, "sites": [["Nd", "2e", 0.0482, 0.25, 0.1943], ["Ho", "2e", 0.1616, 0.25, 0.5866], ["Ho", "2e", 0.4397, 0.25, 0.3327], ["Ho", "2e", 0.6797, 0.25, 0.0022], ["S", "2e", 0.1181, 0.25, 0.9634], ["S", "2e", 0.3955, 0.25, 0.5597], ["S", "2e", 0.4777, 0.25, 0.1121], ["S", "2e", 0.736, 0.25, 0.7729], ["S", "2e", 0.8036, 0.25, 0.2512], ["S", "2e", 0.9182, 0.25, 0.5938]]}}, "values": {"formation_energy_eV_per_atom": -2.421, "energy_above_hull_meV_per_atom": 0, "band_gap_eV": 1.33, "gap_is_direct": true, "least_direct_gap_eV": 1.33, "density_g_per_cm3": 5.9, "volume_Å3_per_atom": 23.4, "magnetic_order_without_4f_moments": "none", "dimensions_of_bonding": 3, "is_polar": false, "nearest_neighbours_Å": {"Ho–S": 2.64, "Nd–S": 2.9}, "neighbours": {"Nd": "8 S at 2.90 to 3.04 Å", "Ho1 and Ho2": "6 S at 2.64 to 2.78 Å [HoS₆ octahedron, angles 83 to 99°]", "Ho3": "7 S at 2.68 to 2.91 Å", "S1": "3 Nd (2 at 2.90 and 1 at 2.95 Å) and 2 Ho at 2.91 Å", "S2 and S3": "4 Ho at 2.66 to 2.88 Å", "S4": "3 Ho (2 at 2.76 and 1 at 2.85 Å) and 2 Nd at 3.03 Å", "S5": "3 Ho (2 at 2.64 and 1 at 2.70 Å) and 1 Nd at 2.97 Å", "S6": "3 Ho (1 at 2.71 and 2 at 2.78 Å) and 2 Nd at 3.04 Å"}, "shortest_distances_of_other_pairs_Å": {"Nd–Ho": 3.94, "Nd–Nd": 3.97, "Ho–Ho": 3.97}, "lowest_mixture_of_other_formulas": [{"formula": "Ho2S3", "space_group": "Ia-3", "share_of_atoms": 0.5, "formation_energy_eV_per_atom": -2.411, "structure_is_by_analogy": true}, {"formula": "NdHoS3", "space_group": "Cmcm", "share_of_atoms": 0.5, "formation_energy_eV_per_atom": -2.41, "structure_is_by_analogy": true}], "energy_above_that_mixture_meV_per_atom": -11}, "notes_on_the_results": {"notes": ["Through its 8 S, Nd shares faces with 2 Nd and 1 Ho, edges with 2 Nd and 6 Ho, and corners with 6 Ho. Through its 6 S, Ho1 shares edges with 3 Nd and 4 Ho, and corners with 2 Nd and 5 Ho (Ho–S–Ho 118 to 129°). Through its 6 S, Ho2 shares edges with 1 Nd and 6 Ho, and corners with 2 Nd and 4 Ho (Ho–S–Ho 118 to 141°). Through its 7 S, Ho3 shares a face with 1 Nd, edges with 2 Nd and 6 Ho, and corners with 2 Nd and 3 Ho.", "The relaxed crystal is itself among the listed phases, one from the Materials Project, and the Materials Project or the COD lists a sample in its space group.", "No moments survive from a start with parallel spins.", "The band gap is direct, at Γ."]}, "run_times": {"relaxation_and_ground_state": ["The learned potential PET-OMat, first guess at the structure, which DFT may not use (20 atoms): 7 s on 4 vCPUs (Intel Xeon).", "Our DFT code, r²SCAN single point (20 atoms, 24 k-points, spin-polarised): 30 s on 4 vCPUs (AMD EPYC).", "Our DFT code, r²SCAN single point (20 atoms, 90 k-points): 13 s on 16 vCPUs (AMD EPYC).", "Our DFT code, r²SCAN relaxation (20 atoms, 24 k-points, 6 steps): 12 s on 16 vCPUs (AMD EPYC).", "Our DFT code, r²SCAN single point with band energies (20 atoms, 20 k-points, bands at 57 k-points): 18 s on 16 vCPUs (AMD EPYC).", "Our DFT code, r²SCAN single point with band energies (20 atoms, 20 k-points, bands at 5 k-points): 18 s on 4 vCPUs (AMD EPYC).", "Together these used 15 vCPU-minutes."]}}